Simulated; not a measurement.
{"formula": "TiTa2NbB4", "space_group": "Pmm2", "property": "plasma frequency and Fermi velocity", "method": {"name": "r²SCAN", "program": "The DFT code and BoltzTraP2 26.3.1", "known_error": "In our tests on 28 metals, its plasma frequencies missed the measured ones by 13% in the median and were mostly too high, most of all in the magnets Fe and FeSn, at 1.7 and 2.6 times the measured."}, "notes": ["BoltzTraP2 interpolated the bands from 2604 irreducible k-points. The sums over the Fermi surface are at 300 K, without spin–orbit coupling. The plasma frequency is Drude's, unscreened. All electrons are taken to have one mean free path λ, which isn't calculated. Correlations that make electrons heavier are left out."], "values": {"plasma_frequency_eV": 3.96, "rms_fermi_velocity_1e5_m_per_s": 5.36, "resistivity_times_mean_free_path_1e-16_ohm_m2": 17.7, "lowest_plasma_frequency_eV": 3.34, "highest_plasma_frequency_eV": 4.78, "resistivity_times_mean_free_path_along_best_axis_1e-16_ohm_m2": 12.8, "resistivity_times_mean_free_path_along_worst_axis_1e-16_ohm_m2": 23.8}, "structure": {"cell": {"a": 3.129, "b": 3.27, "c": 8.671}, "sites": [["Ti", "1a", 0, 0, 0], ["Ta", "1c", 0.5, 0, 0.2878], ["Ta", "1d", 0.5, 0.5, 0.7942], ["Nb", "1b", 0, 0.5, 0.4998], ["B", "1a", 0, 0, 0.7072], ["B", "1b", 0, 0.5, 0.2], ["B", "1c", 0.5, 0, 0.5888], ["B", "1d", 0.5, 0.5, 0.084]], "relaxed_in": "r²SCAN", "starting_structure": "a calculated one, made by putting other elements into a structure from the Materials Project or the Crystallography Open Database and relaxing it with the learned potential PET-OMat"}, "ground_state": {"method": "r²SCAN", "program": "dft", "energy_above_hull_meV_per_atom": 0, "magnetic_order": "none"}, "notes_on_the_results": {"notes": ["The plasma frequency is 4.78 eV along a, 3.61 along b and 3.34 along c, with a root mean square of 3.96. On their own k-mesh, these sums have 0.23 states per eV and atom at the Fermi level.", "The resistivity times λ is 12.8 × 10⁻¹⁶ Ω m² along a, 20.2 along b and 23.8 along c, with a harmonic mean of 17.7."]}, "run_times": {"this_property": ["r²SCAN single point with band energies (8 atoms, 486 k-points, bands at 150 k-points): 21 s on 4 vCPUs (AMD EPYC).", "r²SCAN single point with band energies, 7 runs (8 atoms, 486 k-points): from 12 s (bands at 320 k-points) to 30 s (bands at 1,302 k-points) on 16 vCPUs (AMD EPYC), summing to 2.1 min.", "BoltzTraP2, band interpolation and Boltzmann transport, 4 runs (8 atoms): from 7 s (5 bands, 150 irreducible k-points) to 51 s (6 bands, 2,604 irreducible k-points) on 4 vCPUs (AMD EPYC), summing to 78 s.", "Together these used 40 vCPU-minutes."]}}